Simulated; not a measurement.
{"formula": "Bi(HSeO3)(SeO3)", "space_group": "Cc", "property": "point defect", "of": {"defect": "Cl on O's site", "site": ["O", "4a", 0.2435, 0.2313, 0.1299]}, "method": {"name": "HSE06 supercell at one k-point, with the atoms held where r²SCAN+rVV10 left them after a search in PBEsol, and corrected for its size", "program": "VASP 6.6.1, with our DFT code for the band gap and the permittivities, and pydefect 0.10.1 for the correction", "known_error": "Twenty donors' levels were 0.13 eV from measured ones on average, but the eight deeper than 0.1 eV were 0.3 off and the worst 1.2."}, "notes": ["Only the nearest neighbours are listed, so longer bonds may be left out.", "The remaining notes are on the crystal's structure and ground state.", "Without spin–orbit coupling, a wide gap in r²SCAN+rVV10 of an oxide of Bi is typically within about 10% of the measured edge of absorption.", "With spin–orbit coupling a gap in r²SCAN+rVV10 is usually too narrow, so it needn't be nearer the real one than the gap without."], "caution": "Some of these results are doubtful; see the notes after them.", "structure": {"cell": {"a": 5.483, "b": 7.547, "c": 13.939, "beta": 89.24}, "sites": [["Bi", "4a", 0, 0.1936, 0], ["H", "4a", -0.0843, 0.1082, 0.7994], ["Se", "4a", 0.456, 0.0667, 0.1404], ["Se", "4a", 0.478, 0.3081, 0.822], ["O", "4a", 0.2599, 0.2468, 0.3576], ["O", "4a", 0.2215, 0.3257, 0.6235], ["O", "4a", 0.3267, 0.3543, 0.9256], ["O", "4a", 0.2435, 0.2313, 0.1299], ["O", "4a", 0.4093, -0.0261, 0.0276], ["O", "4a", 0.5592, 0.5278, 0.789]], "relaxed_in": "r²SCAN+rVV10", "starting_structure": "a calculated one from the Materials Project"}, "values": {"host_band_gap_eV": 4.88, "stable_charges": [1, 0, -1], "transition_levels": [{"charges": "+1/0", "above_valence_band_eV": 2.42, "below_conduction_band_eV": 2.45}, {"charges": "0/-1", "above_valence_band_eV": 2.59, "below_conduction_band_eV": 2.29}]}, "ground_state": {"method": "r²SCAN+rVV10", "program": "our DFT code", "energy_above_hull_meV_per_atom": 27, "magnetic_order": "none"}, "notes_on_the_results": {"notes": ["Charges from +1 to −1 were calculated, in a supercell of 120 atoms whose images lie 11.0 Å apart. There, at one k-point, VASP relaxed ten defect structures with PBEsol, and then, with r²SCAN+rVV10, the best at each charge that the defect held. A relaxation stops, often at its first step in the second functional, once it is predicted to gain under 4 meV more in the first or 8 meV in the second, and that gain is counted. One that runs out of steps may have up to 50 meV left. The size correction (after Kumagai and Oba) uses a static permittivity of 8.6 to 18.9 by axis. Of three sites it is on the one that is lowest at a charge of +1, by 0.12 and 0.30 eV in PBEsol. Its other charges were started only there, and on another site its levels may differ. Of the six sites that O has, only three were calculated.", "VASP then ran HSE06 on three of the defect's structures and on the perfect cell, with the atoms held. Those are the states that were stable in r²SCAN or might become so, and the hybrid hasn't tested any other charge. The valence-band top is the perfect cell's highest level, moved by r²SCAN's step from its k-point to the true top, and the gap of 4.9 eV is HSE06's by our DFT code. These values leave out spin–orbit coupling, which narrows the ground state's gap by 0.75 eV.", "As the Fermi level rises through the gap, the defect's charge goes from +1 to 0, then −1. (+1/0) lies 2.42 eV above the valence-band top and 2.45 eV below the conduction-band bottom. (0/−1) lies 2.59 eV above the valence-band top and 2.29 eV below the conduction-band bottom.", "Counting from the valence-band top, the study from r²SCAN+rVV10's energies, in the same gap, has (+1/0) at 2.33 eV; (0/−1) at 2.50 eV.", "At a charge of +1, it has 1 Se at 2.40 Å, 1 H at 2.63 Å and 1 Bi at 2.85 Å, where O had 1 Se at 1.71 Å and 1 Bi at 2.28 Å, and lies 0.5 Å off the site. At a charge of 0, with one unpaired electron and 61% of the atoms' spin on one Se, it has 1 H at 2.69 Å, 2 Bi at 2.73 to 3.27 Å, 4 Se at 2.81 to 3.76 Å and 5 O at 3.03 to 3.20 Å, where O had 3 Se at 1.71 to 3.05 Å, 1 Bi at 2.28 Å, 3 O at 2.66 to 3.02 Å and 1 H at 2.83 Å, and lies 1.0 Å off the site, and 2 O atoms have moved 0.6 to 0.8 Å away from the defect's site. At a charge of −1, it has 1 H at 2.58 Å, 2 Bi at 2.74 to 3.35 Å, 4 Se at 2.83 to 3.63 Å and 4 O at 3.04 to 3.14 Å, where O had 3 Se at 1.71 to 3.05 Å, 1 Bi at 2.28 Å and 3 O at 2.57 to 3.02 Å, and lies 1.1 Å off the site, and 2 O atoms have moved 0.9 Å off their sites.", "The charge 0 is stable by only 0.08 eV, which is within this method's error, so it may not be stable at all. In such a compound of Bi, HSE06's gap may be too wide as well as too narrow, and the levels' depths err with it.", "The remaining notes are on the crystal's structure and ground state.", "The crystal's relaxation moved far from the starting structure."]}, "run_times": {"this_property": ["Our DFT code, r²SCAN single point (20 atoms, 30 k-points): 12 s on 4 vCPUs (Intel Xeon).", "Our DFT code, r²SCAN single point (20 atoms, 144 k-points): 11 s on 16 vCPUs (Intel Xeon).", "Our DFT code, r²SCAN single point with band energies, 2 runs (20 atoms, 30 k-points): 17 s (bands at 45 k-points) and 68 s (bands at 79 k-points) on 16 vCPUs (Intel Xeon).", "Our DFT code, r²SCAN single point with band energies, 2 runs (20 atoms): 22 s (30 k-points, bands at 15 k-points) and 26 s (72 k-points, bands at 4 k-points) on 4 vCPUs (Intel Xeon).", "Our DFT code, HSE06 single point with band energies (20 atoms, 30 k-points, bands at 4 k-points): 14 min on 16 vCPUs (Intel Xeon).", "Our DFT code, r²SCAN DFPT Γ-point phonons, permittivity and Born charges with their ground state (20 atoms, 30 k-points, 144-point k-mesh for the field's response in a reduced basis): 16 min on 16 vCPUs (Intel Xeon).", "pydefect, finite-size charge corrections, 11 runs: 2 to 4 s each on 4 vCPUs (Intel Xeon), summing to 26 s.", "Its runs, timed or not, include those on the perfect crystal, and the semilocal search for the defect's structures."]}}